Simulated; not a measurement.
{"material": "amorphous SiO₂/largely crystalline HfO₂ with an oxide layer of 75% Be and 25% Y", "family": "dipole layers between amorphous silica and largely crystalline hafnia", "design": {"dopant": "Be", "codopant": "Y", "share": 25}, "added_cations_1e14_per_cm2": {"Be": 5.44, "Y": 1.81}, "method": "Learned potentials made this structure. NEP89 quenched the two films, and PET-MAD relaxed them, and then, with every mass set to 25 u, melted the middle of the stack at 5000 K, held it at 3200 K for 4.5 ps, cooled it to 1400 K in 9 ps and then to 100 K, and relaxed it. r²SCAN at 500 eV (PAW, Γ point, dipole correction) then relaxed it for up to 12 steps, towards 0.12 eV/Å. Atoms tagged 0 stayed where the potentials put them, and those tagged 2 moved as one body. The undoped stacks' and crystalline oxides' values were calculated beforehand in the DFT code, with the same PAW files. A threshold shift is the vacuum step of a blank, which is the same stack with a layer of HfO₂, less this stack's.", "check_against_measurements": "This method missed its check: for six elements, differences between mean shifts were 0.32 V off, where 0.25 was allowed and predicting no change gives 0.44. That supports a large change's direction, and not its size. The other quantities are unchecked. No measured shift was compared for Be. Measured with Y alone, in other stacks: −0.14 V for 0.1 nm of its oxide, and −0.22 V for 0.7 nm (Zheng et al., IEEE Transactions on Electron Devices, 2022).", "limits": "There is no silicon channel, gate metal or fixed charge, and the layer was put at the interface by hand. The potentials have no explicit long-range electrostatics. PET-MAD's energies favour large dipoles more than r²SCAN's do, so it probably exaggerates differences between layers. The slab's free faces can set its gap. The melt's height is fixed by an assumed volume for each oxide, which the added thickness mostly repeats.", "note": "This is one small glass. Its step scatters from glass to glass by 0.6 to 1.2 V, depending on the layer, so only the mean of many is a prediction. A state's shares are as the DFT code divides it among the atoms, and another division would give other shares.", "zero_of_the_shifts": "The blank only adds HfO₂ to HfO₂, which should shift nothing, yet its vacuum step lies 0.26 ± 0.05 V from that of the stack with no layer, for an unknown cause. So the zero of these shifts is unsure by about that much, and those from the blank were mostly more negative than the measured ones. This layer's mean shift is negative from the blank and positive from the stack with no layer, so the calculation doesn't show which way it moves a threshold.", "threshold_shift_of_all_cells_V": {"mean": -0.084, "standard_error": 0.073, "cells": 128, "mean_from_the_stack_with_no_layer": 0.18}, "r2SCAN": {"vacuum_step_hafnia_less_silica_eV": -1.649, "slab_gap_eV": 4.287, "highest_filled_state_shares": {"Si": 0.01, "O": 0.94, "Hf": 0.02, "Be": 0.02, "Y": 0.0}, "lowest_empty_state_shares": {"Si": 0.0, "O": 0.38, "Hf": 0.62, "Be": 0.0, "Y": 0.0}, "threshold_shift_V": 0.409, "largest_force_left_eV_per_angstrom": 0.093, "dopants": {"Be": {"effective_coordination_number": 3.54, "oxygen_bond_angstrom": 1.589, "share_of_its_oxygens_on_Si": 0.35, "share_of_its_oxygens_on_Hf": 0.75}, "Y": {"effective_coordination_number": 5.13, "oxygen_bond_angstrom": 2.29, "share_of_its_oxygens_on_Si": 0.8, "share_of_its_oxygens_on_Hf": 0.5}}, "Si_O_Si_bridges": 40, "oxygens_on_one_Si": 16, "O_O_bonds": 0}, "structure_from_the_learned_potentials": {"cell_angstrom": [10.5, 10.5, 28.0], "elements": "Si Si O O O O Si Si O Si Si Si O O Si O O O O O Si Si Si O Si Si O O Si Si O Si O O O O O Si Si O O O O O O O O O O O Si O Si O O O Si O O O Si O O O O O O O O Si Si O O O O O Hf Hf Hf O O O Hf O O O O O Hf O Hf O Hf O O O O Hf O O Hf O Hf Hf Hf O O Hf Hf O Hf O O O O O Hf O O O O O Hf Hf Hf O Hf O Hf O O O O O O Hf O O O O O Hf O Hf O Be Be O O Be O Y O Be Be O O Y O O Be", "tags": "11101110100010000010101010011111000100001110011001001010010111100110010111211111121212222121212112221222111211222212111221212112221111222222112111111111111111111", "positions_angstrom": [[9.136, 7.961, 15.193], [8.078, 1.084, 9.241], [2.144, 5.835, 9.642], [2.651, 1.291, 7.235], [10.208, 8.151, 16.471], [8.772, 9.062, 11.99], [4.767, 8.762, 12.441], [8.625, 1.405, 6.125], [7.202, 3.566, 15.604], [2.862, 2.906, 7.165], [1.826, 6.92, 8.518], [10.411, 3.842, 6.076], [8.295, 6.508, 12.161], [6.499, 3.457, 7.399], [7.624, 4.631, 7.443], [4.256, 3.054, 6.244], [7.015, 5.874, 6.619], [8.949, 10.359, 5.703], [6.294, 8.2, 12.34], [7.37, 8.236, 5.577], [8.834, 0.172, 12.108], [3.783, 0.12, 7.272], [2.509, 4.303, 9.908], [3.461, 9.398, 6.241], [7.718, 7.908, 11.647], [7.291, 8.768, 8.783], [8.755, 1.414, 7.768], [0.191, 5.417, 12.119], [0.06, 3.912, 11.473], [7.606, 3.884, 10.231], [3.252, 2.876, 15.299], [4.97, 3.794, 11.894], [2.096, 7.242, 5.372], [6.136, 8.044, 7.893], [7.091, 1.838, 5.639], [1.192, 3.69, 16.875], [9.135, 4.276, 6.988], [0.604, 6.722, 5.859], [6.324, 7.329, 6.43], [3.176, 3.6, 8.624], [10.018, 7.3, 14.0], [10.145, 0.499, 13.046], [7.264, 2.392, 9.698], [7.843, 4.937, 9.006], [9.776, 2.42, 5.493], [7.493, 7.86, 10.065], [1.761, 8.34, 9.373], [1.421, 3.504, 6.658], [3.222, 7.095, 7.695], [8.984, 3.765, 11.079], [3.409, 7.758, 6.217], [8.639, 8.682, 7.824], [9.527, 6.001, 13.102], [4.869, 7.239, 5.708], [3.94, 8.532, 11.056], [10.0, 7.893, 5.594], [8.78, 8.806, 6.176], [2.317, 0.047, 10.918], [7.026, 10.352, 9.031], [6.282, 4.282, 11.073], [1.812, 2.506, 15.96], [0.91, 1.965, 14.741], [3.552, 4.138, 11.142], [5.224, 0.85, 7.048], [3.758, 9.966, 8.733], [1.053, 3.667, 10.207], [5.05, 4.512, 13.335], [0.204, 5.249, 5.239], [0.657, 6.54, 7.477], [2.912, 9.354, 10.012], [5.748, 2.313, 6.527], [8.996, 0.721, 10.555], [7.429, 0.66, 12.878], [6.152, 2.519, 19.131], [7.799, 2.477, 22.756], [3.353, 2.561, 19.13], [5.151, 3.589, 15.088], [4.555, 3.958, 18.782], [4.388, 8.073, 18.568], [8.834, 9.542, 14.876], [5.18, 5.578, 15.88], [2.549, 5.981, 22.75], [10.24, 7.925, 18.546], [10.241, 2.48, 22.699], [0.917, 2.197, 19.123], [7.801, 5.975, 22.751], [2.542, 9.48, 22.753], [10.194, 7.732, 20.742], [8.945, 7.729, 22.329], [9.552, 0.758, 16.577], [6.358, 9.476, 21.228], [5.25, 3.108, 17.101], [8.946, 0.726, 22.331], [0.642, 6.063, 18.976], [7.472, 4.223, 20.939], [2.639, 10.447, 14.428], [8.367, 7.278, 18.28], [3.693, 0.728, 22.329], [4.945, 0.727, 20.744], [7.474, 0.724, 20.943], [2.698, 0.765, 18.672], [4.945, 7.726, 20.742], [3.693, 7.73, 22.326], [3.695, 4.229, 22.33], [7.447, 3.273, 17.61], [6.01, 7.412, 17.389], [9.003, 2.626, 18.706], [1.109, 5.982, 21.223], [7.291, 9.022, 17.596], [6.61, 5.109, 18.283], [6.359, 5.976, 21.228], [7.473, 7.728, 20.941], [4.945, 4.227, 20.746], [10.196, 0.728, 20.743], [8.967, 4.792, 17.498], [10.242, 5.981, 22.696], [5.592, 7.487, 15.299], [8.812, 9.614, 18.744], [1.822, 1.073, 16.853], [2.223, 7.732, 20.934], [2.224, 0.731, 20.937], [0.816, 9.725, 18.918], [6.358, 2.474, 21.229], [7.752, 0.821, 15.135], [1.106, 9.481, 21.223], [7.053, 1.139, 17.124], [4.327, 10.355, 15.493], [10.237, 9.481, 22.698], [1.11, 2.48, 21.225], [2.548, 2.48, 22.754], [4.865, 2.188, 12.199], [6.034, 9.317, 19.031], [8.899, 2.288, 14.356], [5.698, 1.462, 14.667], [4.984, 9.476, 22.696], [8.946, 4.225, 22.326], [4.99, 2.476, 22.702], [4.991, 5.98, 22.702], [7.794, 9.477, 22.761], [2.224, 4.23, 20.939], [3.243, 9.444, 19.201], [0.076, 4.094, 18.48], [10.196, 4.226, 20.74], [9.883, 0.81, 18.533], [7.701, 7.287, 15.47], [10.292, 2.059, 13.611], [5.787, 1.053, 12.952], [4.37, 0.659, 17.357], [4.34, 8.004, 13.83], [5.606, 1.54, 17.742], [6.294, 9.526, 15.681], [2.637, 1.246, 12.576], [4.761, 10.33, 12.874], [7.976, 5.869, 17.939], [8.424, 3.698, 14.654], [4.02, 8.547, 16.484], [0.587, 2.792, 12.482], [0.532, 10.321, 15.203], [9.023, 4.908, 14.108], [4.175, 5.964, 18.431], [5.502, 5.926, 17.417]]}, "structure_after_r2SCAN": {"cell_angstrom": [10.5, 10.5, 28.0], "elements": "Si Si O O O O Si Si O Si Si Si O O Si O O O O O Si Si Si O Si Si O O Si Si O Si O O O O O Si Si O O O O O O O O O O O Si O Si O O O Si O O O Si O O O O O O O O Si Si O O O O O Hf Hf Hf O O O Hf O O O O O Hf O Hf O Hf O O O O Hf O O Hf O Hf Hf Hf O O Hf Hf O Hf O O O O O Hf O O O O O Hf Hf Hf O Hf O Hf O O O O O O Hf O O O O O Hf O Hf O Be Be O O Be O Y O Be Be O O Y O O Be", "tags": "11101110100010000010101010011111000100001110011001001010010111100110010111211111121212222121212112221222111211222212111221212112221111222222112111111111111111111", "positions_angstrom": [[9.022, 7.903, 15.034], [8.062, 1.084, 9.216], [2.143, 5.836, 9.644], [2.651, 1.291, 7.235], [10.068, 8.109, 16.318], [8.685, 9.007, 11.908], [4.681, 8.708, 12.392], [8.625, 1.405, 6.125], [7.062, 3.541, 15.437], [2.862, 2.906, 7.165], [1.826, 6.92, 8.518], [10.411, 3.842, 6.076], [8.211, 6.435, 12.107], [6.499, 3.457, 7.399], [7.624, 4.631, 7.443], [4.256, 3.054, 6.244], [7.015, 5.874, 6.619], [8.949, 10.359, 5.703], [6.213, 8.078, 12.421], [7.37, 8.236, 5.577], [8.74, 0.116, 12.018], [3.783, 0.12, 7.272], [2.395, 4.277, 9.857], [3.461, 9.398, 6.241], [7.622, 7.844, 11.636], [7.291, 8.768, 8.783], [8.755, 1.414, 7.768], [0.126, 5.38, 12.01], [-0.059, 3.891, 11.351], [7.502, 3.866, 10.186], [3.079, 2.824, 15.1], [4.837, 3.739, 11.79], [2.096, 7.242, 5.372], [6.136, 8.044, 7.893], [7.091, 1.838, 5.639], [1.005, 3.647, 16.69], [9.135, 4.276, 6.988], [0.604, 6.722, 5.859], [6.324, 7.329, 6.43], [3.176, 3.6, 8.624], [9.96, 7.27, 13.868], [10.042, 0.447, 12.953], [7.209, 2.367, 9.657], [7.843, 4.937, 9.006], [9.776, 2.42, 5.493], [7.359, 7.838, 10.065], [1.734, 8.345, 9.349], [1.421, 3.504, 6.658], [3.222, 7.095, 7.695], [8.841, 3.744, 11.091], [3.409, 7.758, 6.217], [8.639, 8.682, 7.824], [9.476, 5.947, 13.018], [4.869, 7.239, 5.708], [3.929, 8.524, 10.976], [10.0, 7.893, 5.594], [8.78, 8.806, 6.176], [2.267, 0.046, 10.879], [7.026, 10.352, 9.031], [6.103, 4.248, 10.911], [1.648, 2.459, 15.794], [0.765, 1.918, 14.566], [3.343, 4.0, 11.148], [5.224, 0.85, 7.048], [3.758, 9.966, 8.733], [0.892, 3.696, 10.039], [4.952, 4.519, 13.192], [0.204, 5.249, 5.239], [0.657, 6.54, 7.477], [2.879, 9.362, 9.98], [5.748, 2.313, 6.527], [8.995, 0.713, 10.504], [7.321, 0.596, 12.738], [5.907, 2.472, 18.934], [7.51, 2.422, 22.55], [3.111, 2.534, 18.917], [5.008, 3.499, 14.899], [4.324, 3.913, 18.557], [4.158, 8.034, 18.316], [8.69, 9.467, 14.708], [5.034, 5.506, 15.69], [2.26, 5.927, 22.544], [10.019, 7.878, 18.372], [9.952, 2.425, 22.493], [0.681, 2.142, 18.927], [7.512, 5.921, 22.545], [2.254, 9.426, 22.547], [9.906, 7.678, 20.536], [8.657, 7.674, 22.123], [9.359, 0.728, 16.359], [6.07, 9.422, 21.022], [5.054, 3.05, 16.895], [8.658, 0.671, 22.125], [0.408, 6.0, 18.801], [7.183, 4.169, 20.733], [2.476, 10.423, 14.256], [8.158, 7.234, 18.072], [3.404, 0.674, 22.123], [4.656, 0.672, 20.538], [7.185, 0.67, 20.737], [2.511, 0.708, 18.487], [4.657, 7.672, 20.536], [3.404, 7.675, 22.12], [3.406, 4.174, 22.124], [7.233, 3.229, 17.441], [5.824, 7.357, 17.147], [8.786, 2.569, 18.515], [0.82, 5.927, 21.017], [7.071, 8.971, 17.413], [6.388, 5.076, 18.107], [6.07, 5.921, 21.022], [7.184, 7.674, 20.735], [4.656, 4.173, 20.54], [9.908, 0.674, 20.537], [8.746, 4.747, 17.329], [9.953, 5.926, 22.49], [5.524, 7.364, 15.058], [8.598, 9.566, 18.544], [1.603, 1.029, 16.69], [1.934, 7.678, 20.728], [1.935, 0.677, 20.731], [0.588, 9.679, 18.739], [6.069, 2.42, 21.023], [7.642, 0.769, 14.988], [0.818, 9.427, 21.018], [6.864, 1.096, 16.957], [4.185, 10.222, 15.265], [9.948, 9.427, 22.492], [0.821, 2.426, 21.02], [2.259, 2.426, 22.548], [4.766, 2.143, 12.128], [5.798, 9.253, 18.831], [8.744, 2.261, 14.16], [5.6, 1.438, 14.53], [4.695, 9.422, 22.49], [8.657, 4.171, 22.12], [4.701, 2.422, 22.496], [4.703, 5.926, 22.496], [7.506, 9.423, 22.555], [1.935, 4.176, 20.733], [3.017, 9.373, 19.01], [-0.143, 4.047, 18.28], [9.907, 4.172, 20.534], [9.665, 0.761, 18.329], [7.603, 7.176, 15.261], [10.146, 2.018, 13.462], [5.685, 1.015, 12.877], [4.168, 0.601, 17.138], [4.134, 7.959, 13.729], [5.394, 1.489, 17.516], [6.162, 9.436, 15.503], [2.428, 1.324, 12.505], [4.719, 10.252, 12.889], [7.744, 5.83, 17.731], [8.308, 3.664, 14.517], [3.828, 8.501, 16.296], [0.48, 2.735, 12.315], [0.405, 10.248, 15.031], [9.021, 4.856, 14.052], [3.964, 5.924, 18.195], [5.297, 5.885, 17.213]]}, "run_times": ["melt and quench of 2 cells with the learned potential PET-MAD, 64 runs (161 atoms): 2,073 to 7,025 s each on 4 vCPUs (AMD EPYC, Intel Xeon).", "r²SCAN relaxation, 128 runs (161 atoms): 112 to 794 s each on 16 vCPUs (AMD EPYC, Intel Xeon).", "HSE06 single point, 4 runs (161 atoms): 350 to 705 s each on 16 vCPUs (AMD EPYC, Intel Xeon)."]}